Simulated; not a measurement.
{"step": "MoCl4* → MoCl3* + Cl*", "covered_by": "O*, 12 in the cell, or 10.8 a nm²", "face": "Mo(321)", "about": "Part of a network of reactions for the thermal atomic layer deposition of Mo on itself. The slab was cut from the crystal at rev-vdW-DF2's lattice (a = 3.149 Å), and is 8.2 Å thick, with its lowest 45% of atoms held. It has narrow (110) terraces, between close-packed steps. In rev-vdW-DF2's tests of this slab with Cl, CO and an adatom, a finer k-mesh than the energies' moved an energy of adsorption by up to 0.02 eV (0.9%), a wider cell (where the site was the same) by 0.010 eV (0.5%), and more held layers by 0.007 eV (0.4%), where the percentages are of those energies' mean size.", "method": "Plane-wave PAW DFT in our DFT code. rev-vdW-DF2 made the structures and vibrations, from starts that learned potentials proposed, and r²SCAN+rVV10, optB88-vdW and RPBE are single points on those structures. optB88-vdW is close kin to rev-vdW-DF2, so their agreement shows little. RPBE has no dispersion, so it binds large fragments too weakly, to the slab and to each other. A star marks what is adsorbed. Energies are electronic, with no zero-point energy unless they say so. PET-MAD ran with D3 dispersion. The slab is Mo66, with its lowest 30 atoms held, in a cell of 1.11 nm² by 25 Å, with a dipole correction. Its k-mesh is 2×2 shifted for structures and 3×3 for energies, which are extrapolated from a Gaussian smearing of 0.2 eV. Each energy had a search for lower electronic states. rev-vdW-DF2's also tested for a magnet, and the other methods have spin only where it found one. In a bond or a structure the slab's atoms are marked (s) and the layer's (l), and z is from the slab's highest atom under the layer alone. Atoms count as bonded within 1.22 times the sum of their covalent radii plus 0.1 Å, and hollows of different stacking aren't told apart. Wavenumbers are with the slab held still, so by the reduced mass the stretch of a bond to one of its atoms is too low, by up to about half where that atom is much the lighter. The layer is held still too, so the stretch of a heavy atom's bond to one of its light atoms can be several times too low. The layer's copies are spectators, and whatever the equation names is added to them. Every structure has that same count, which stay whole on the slab but are arranged anew, and its energy is taken against the layer alone, as its own search arranged it, which needn't be the lowest way. What is added can squeeze the spectators into the rest of a small cell, which can cost more than on a wide face at this coverage. Only a metal atom that is added, bare or in a complex, may bond to spectators, and not if one of its ligands is their like. Any other bond to one counts as another species, and so as another step. Whether such a layer would form, or last at a process's temperature, isn't tested here. Each reactant and product is at its lowest found, in a cell of its own with the whole layer. But MoCl4* was sought by landing the free molecule, so a lower form may lie behind a barrier. A path may pass through such a form, and the values still count from the given one.", "the_layer_alone_in_rev-vdW-DF2": {"copies_by_their_bonds": {"O to 3 Mo": 12}}, "search": "The learned potential PET-MAD began 18 scans and 40 guesses with the bonds half made, tried tops in 80 further arrangements of the spectators, and refined the lowest. DFT tried 3 of its lowest paths, and a lower one may exist. Moves between sites, of the spectators too, are taken to be faster than the step.", "known_errors": ["Against 15 barriers of small molecules on Ru, Rh, Ir and NiAl, derived from measurements (three are those of functionals that match molecular beams, one of them RPBE), the mean absolute error was 0.41 eV (46% of the mean size) in rev-vdW-DF2, 0.50 (55%) in r²SCAN+rVV10, 0.35 (39%) in optB88-vdW and 0.16 (18%) in RPBE. On average rev-vdW-DF2 put the 7 from the gas 0.56 eV (77%) too low, the 5 splittings on the surface 0.29 eV (31%) too low and the 3 recombinations 0.28 eV (22%) too high. In rev-vdW-DF2, 29 differences between them of over 0.2 eV (0.87 on average) were 58% off, and 86% had the right sign. So rev-vdW-DF2 missed our pass mark (0.2 eV and 25%, with differences under 50% off and 85% right in sign). RPBE met it. Trends between faces are barely tested. No measured case had a halogen, a precursor or a large ligand, or was on Mo or a silicide.", "In all 26 whole reactions that were checked against tabulated enthalpies (of metal halides, carbonyls and RuO₄), all four methods put the way from the gaseous precursor to the film too far uphill, by a mean 1.6 to 1.9 eV a molecule (47% to 57% of the mean size). Their spread doesn't show this error, and how it's shared among the steps is unknown.", "That check is of clean faces. Among spectators only two values were checked, water's binding among O on Ru and CO's barrier to burning among O on Rh (with 0.44 of a layer, against the measured 0.5), and the mean absolute error was 0.18 eV (20% of the mean size) in rev-vdW-DF2, 0.33 (37%) in r²SCAN+rVV10, 0.18 (21%) in optB88-vdW and 0.27 (30%) in RPBE. These are too few for a pass.", "A lower arrangement may exist. A fragment that is no step's reactant has seldom had such a start.", "Of 161 random states and tops on covered faces, a search twice as long from another seed found one lower by over 0.1 eV for 29 (18%), by 1.12 eV at most, and only a higher one for 25. It found one for 1 of the 2 that had none.", "In 14 random cases with no spin in the narrower cells, VASP's r²SCAN+rVV10 gave the saddles' heights over their two ends within 0.008 eV of this program's on average (1.0% of their mean size), and 0.04 eV at worst."], "outcome": "The top is a saddle that was converged on DFT's forces, with a negative curvature along its mode. DFT relaxations from its two sides gave the structures before and after it. Those could stop at 0.05 eV/Å, so either may be a shelf and no true minimum.", "top_above_the_reactants_eV": {"covered": {"rev-vdW-DF2": 0.38, "r²SCAN+rVV10": 0.42, "optB88-vdW": 0.38, "RPBE": 0.37, "range": "0.05 eV, 13% of their mean size (0.04 eV without RPBE)"}, "clean": {"rev-vdW-DF2": 0.06, "r²SCAN+rVV10": 0.05, "optB88-vdW": 0.07, "RPBE": 0.13}}, "top_above_the_free_molecule_eV": {"covered": {"rev-vdW-DF2": -3.18, "r²SCAN+rVV10": -3.12, "optB88-vdW": -3.25, "RPBE": -0.93, "range": "2.32 eV, 89% of their mean size (0.13 eV without RPBE)", "signs": "agree"}, "clean": {"rev-vdW-DF2": -5.91, "r²SCAN+rVV10": -6.16, "optB88-vdW": -5.82, "RPBE": -3.73}}, "rise_of_the_top_from_the_clean_face_eV": {"rev-vdW-DF2": 2.73, "r²SCAN+rVV10": 3.04, "optB88-vdW": 2.58, "RPBE": 2.8, "range": "0.46 eV, 17% of their mean size (0.46 eV without RPBE)", "signs": "agree"}, "entrance": "PET-MAD pressed the molecule through the layer onto the slab and lifted it off in several ways, and DFT relaxed only the highest point of the lowest one or two, with the height of its centre held and springs that keep its bonds from stretching far, which can raise it. A point whose layer then moved by over 0.8 Å is passed over, so the easiest way in may be lower. It lay 3.2 Å from the slab, and at -0.41 eV against the free molecule in rev-vdW-DF2. So no clear barrier over the gas was seen, but the potential may hide one further in.", "rates": {"about": "By transition-state theory, at kT/h over the highest in free energy of the top and the two sides, with no tunnelling, diffusion or count of equivalent paths. Where two fragments meet, a constant is per site, and is to be multiplied by both coverages. The adsorbate's atoms vibrate harmonically on a rigid slab, with imaginary modes and those under 50 cm⁻¹ raised to that, which understates the entropy of what is loosely bound. They leave out the layer's own vibrations and the entropy of its arrangements. The products apart have no energy here, so no rise to them is counted.", "°C": [200, 300, 400], "forward": {"rev-vdW-DF2_zero_point_change_to_the_top_eV": -0.02, "rev-vdW-DF2_prefactor_over_the_top_at_300_°C_per_s": "7.6e+12", "log10_rate_constant_per_s": {"rev-vdW-DF2": [8.9, 9.6, 10.1], "r²SCAN+rVV10": [8.5, 9.3, 9.8], "optB88-vdW": [9.0, 9.7, 10.2], "RPBE": [9.1, 9.7, 10.2], "range": [0.6, 0.4, 0.4], "range_without_RPBE": [0.5, 0.4, 0.4]}}, "from_the_gas": {"about": "Of an ideal gas that is trapped at every collision, and then either leaves or takes this step, on 15 sites a nm². It assumes a free way to where the path begins, which may be a ready hole in the layer, so the real chance may be orders of magnitude lower.", "collisions_per_site_and_s_at_10_Pa": [5200.0, 4800.0, 4400.0], "log10_chance_per_collision_if_the_way_in_is_free": {"rev-vdW-DF2": [0.0, 0.0, 0.0], "r²SCAN+rVV10": [0.0, 0.0, 0.0], "optB88-vdW": [0.0, 0.0, 0.0], "RPBE": [0.0, 0.0, -0.1], "range": [0.0, 0.0, 0.1], "range_without_RPBE": [0.0, 0.0, 0.0]}}}, "in_rev-vdW-DF2": {"apart": {"MoCl4*": "Mo to 4 Mo; Cl to 2 Mo (×2); Cl to 1 Mo"}, "along_the_path": {"before": {"eV_against_the_top_on_the_structures_mesh": -0.37, "parting_Mo1–Cl4_Å": 2.44, "bonded": "Mo to 4 Mo; Cl to 2 Mo (×2); Cl to 1 Mo"}, "top": {"eV_against_the_top_on_the_structures_mesh": 0.0, "parting_Mo1–Cl4_Å": 3.03, "bonded": "Mo to 4 Mo; Cl to 2 Mo (×3)"}, "after": {"eV_against_the_top_on_the_structures_mesh": -0.28, "parting_Mo1–Cl4_Å": 3.75, "bonded": "Mo to 4 Mo; Cl to 2 Mo (×3)"}}, "at_the_top": {"bonds_to_the_slab_Å": {"Mo1–Mo(s)": [2.49, 2.58, 2.88, 3.21], "Cl2–Mo(s)": [2.56, 2.69], "Cl4–Mo(s)": [2.39, 2.77], "Cl5–Mo(s)": [2.45, 2.67]}, "own_bonds_Å": {"Mo1–Cl2": 2.43, "Mo1–Cl3": 2.3, "Mo1–Cl5": 2.58}, "bader_charge_e": -1.06, "bader_charges_e": {"Mo1": 0.87, "Cl2": -0.46, "Cl3": -0.46, "Cl4": -0.52, "Cl5": -0.49}, "work_function_eV": {"the_layer_alone": 5.36, "with_it": 5.69}, "wavenumbers_cm-1": "135i 57 63 69 111 128 148 160 177 190 213 269 275 303 352", "to_the_nearest_spectators_Å": ["Cl2–O(l) 2.76", "Cl2–O(l) 2.96", "Cl2–O(l) 2.99"], "structure_Å": "Mo1 0.00 0.00 1.59; Cl2 -2.42 0.26 1.51; Cl3 -0.22 -1.99 2.73; Cl4 -0.69 2.91 2.03; Cl5 2.52 -0.13 2.14; Mo(s) -1.21 -0.39 -0.65; Mo(s) 0.77 -2.10 -0.71; Mo(s) -0.08 2.25 -0.19; Mo(s) 1.76 0.47 -0.11; Mo(s) -3.07 1.49 -0.80; Mo(s) -2.23 4.08 0.04; Mo(s) 3.64 -1.51 0.15; O(l) -2.80 -1.83 -0.25; O(l) -4.79 0.13 -0.25; O(l) -3.68 2.80 0.59"}}, "doubts": ["Some of these results are doubtful; see the notes after them."], "notes_on_the_results": {"doubts": ["On PET-MAD 11 of 56 starts of MoCl4* broke up, so it may split where it reaches the slab, as most of those starts put it in a ready hole in the layer. Its state is only the lowest that stayed whole.", "In rev-vdW-DF2 1 of 5 starts of MoCl4* on the clean face didn't stay as they were. The lowest of those became MoCl2* + 2 Cl*, 1.58 eV below the given state, which may be short-lived.", "On PET-MAD 82 of 112 starts of MoCl4* on the clean face broke up, so it may split as it lands. Its state is only the lowest that stayed whole."]}, "run_times": ["a search for a fragment's layers with the learned potential PET-MAD (92 atoms): 1,956 s on 16 vCPUs (AMD EPYC).", "anneals by molecular dynamics, and relaxations with a learned potential, and not DFT (78 atoms): 146 s on one shared H100.", "relaxations with a learned potential, and not DFT (78 atoms): 1 s on one shared H100.", "rev-vdW-DF2 relaxation of a slab in our DFT code, 5 runs (78 atoms): 61 to 190 s each on 16 vCPUs (AMD EPYC).", "rev-vdW-DF2 single point on a slab in our DFT code, with a search for lower electronic states, 3 runs (78 to 83 atoms): 26 to 427 s each on 16 vCPUs (AMD EPYC).", "a search for a fragment's poses with the learned potential PET-MAD (71 atoms): 884 s on 16 vCPUs (AMD EPYC).", "a search for a step's saddles with the learned potential PET-MAD, 2 runs (71 to 83 atoms): 936 to 1,117 s each on 16 vCPUs (AMD EPYC).", "a search for a fragment's poses among spectators with the learned potential PET-MAD (83 atoms): 555 s on 16 vCPUs (Intel Xeon).", "rev-vdW-DF2 search for a saddle and its ends in our DFT code, with the learned potential PET-MAD choosing the steps (83 atoms): 3,955 s on 16 vCPUs (Intel Xeon).", "r²SCAN+rVV10 single point on a slab in our DFT code, with a search for lower electronic states, 2 runs (78 to 83 atoms): 300 to 316 s each on 16 vCPUs (AMD EPYC, Intel Xeon).", "optB88-vdW single point on a slab in our DFT code, with a search for lower electronic states, 2 runs (78 to 83 atoms): 74 to 141 s each on 16 vCPUs (AMD EPYC, Intel Xeon).", "RPBE single point on a slab in our DFT code, with a search for lower electronic states, 2 runs (78 to 83 atoms): 45 to 58 s each on 16 vCPUs (AMD EPYC, Intel Xeon).", "rev-vdW-DF2 force constants of an adsorbate by finite differences in our DFT code (83 atoms): 613 s on 16 vCPUs (AMD EPYC)."]}